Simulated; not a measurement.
{"formula": "Rb2AuSb", "space_group": "Cmcm", "property": "effective masses", "method": {"name": "r²SCAN+rVV10 without spin–orbit coupling or phonons, as the bare bands' conductivity masses, averaged over each edge's carriers at 300 K", "program": "The DFT code and BoltzTraP2 26.3.1", "known_error": "In our tests against HSE06 with spin–orbit coupling, r²SCAN's mean masses were 8% off for the electrons of 12 semiconductors and 13% off for the holes of nine, which were mostly too light."}, "notes": ["A carrier's mass is the harmonic mean over directions.", "The distance to the next band is the least at one k-point, among the states within 0.1 eV of the edge.", "Spin–orbit coupling on its heavy atoms can change the masses markedly.", "The remaining notes are on the crystal's structure and ground state.", "The gap in r²SCAN+rVV10 is typically 20 to 30% too narrow, by our tests."], "values": {"electron_mass_mₑ": 0.42, "electron_masses_by_direction_mₑ": {"along c": 0.26, "along a": 0.56, "along b": 0.66}, "electron_density_of_states_mass_mₑ": 0.44, "effective_density_of_conduction_states_at_300_K_per_cm3": 7.4e+18, "conduction_bottom_at": "Γ", "distance_to_the_next_conduction_band_eV": 0.36, "hole_mass_mₑ": 2.2, "hole_masses_by_direction_mₑ": {"along b": 1.4, "along a": 2.7, "along c": 3.0}, "hole_density_of_states_mass_mₑ": 2.8, "effective_density_of_valence_states_at_300_K_per_cm3": 1.2e+20, "valence_top_at": "Γ", "distance_to_the_next_valence_band_eV": 0.5}, "structure": {"cell": {"a": 10.894, "b": 7.925, "c": 6.774}, "sites": [["Rb", "8g", 0.1677, 0.3284, 0.25], ["Au", "4a", 0, 0, 0], ["Sb", "4c", 0, 0.742, 0.25]], "relaxed_in": "r²SCAN+rVV10", "starting_structure": "a calculated one, made by putting other elements into a structure from the Materials Project or the Crystallography Open Database and relaxing it with the learned potential PET-OMat"}, "ground_state": {"method": "r²SCAN+rVV10", "program": "dft", "energy_above_hull_meV_per_atom": 0, "magnetic_order": "none"}, "run_times": {"this_property": ["r²SCAN+rVV10 single point with band energies (8 atoms, 36 k-points, bands at 39 k-points): 17 s on 4 vCPUs (AMD EPYC).", "r²SCAN+rVV10 single point with band energies, 5 runs (8 atoms, 36 k-points): from 11 s (bands at 248 k-points) to 17 s (bands at 320 k-points) on 16 vCPUs (AMD EPYC), summing to 65 s.", "BoltzTraP2, band interpolation and Boltzmann transport (8 atoms, 6 bands, 678 irreducible k-points): 12 s on 4 vCPUs (AMD EPYC).", "Together these used 19 vCPU-minutes."]}}